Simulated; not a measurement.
{"formula": "CuRhSnS4", "space_group": "Imma", "property": "band gap", "method": {"name": "HSE06, without phonons or spin–orbit coupling, but for the values that name the coupling", "program": "dft"}, "notes": ["HSE06's band edges were sought on its k-mesh, at points where the ground state's bands lie at or near their edges, and where its own levels pointed to a narrower gap. So a place that symmetry doesn't fix is usually taken from those bands, and is only rough.", "The change that spin–orbit coupling makes to the gap is from HSE06 made self-consistent with it.", "Coordinates of k are in the reciprocal axes of the conventional cell."], "structure": {"cell": {"a": 7.175, "b": 7.209, "c": 10.108}, "sites": [["Cu", "4e", 0, 0.25, 0.6304], ["Rh", "4c", 0.25, 0.25, 0.25], ["Sn", "4a", 0, 0, 0], ["S", "8h", 0, 0.0265, 0.2498], ["S", "8i", 0.2487, 0.25, 0.4864]], "relaxed_in": "r²SCAN", "starting_structure": "a calculated one from the Alexandria database"}, "values": {"band_gap_eV": 1.56, "gap_type": "indirect", "valence_top_at": "near k = (0, 0, 0.29)", "conduction_bottom_at": "Γ", "least_direct_gap_eV": 1.6, "least_direct_gap_at": "Γ", "band_gap_with_spin_orbit_eV": 1.56, "least_direct_gap_with_spin_orbit_eV": 1.6}, "ground_state": {"method": "r²SCAN", "program": "dft", "energy_above_hull_meV_per_atom": 0, "band_gap_eV": 0.85, "band_gap_with_spin_orbit_eV": 0.85, "magnetic_order": "none"}, "notes_on_the_results": {"notes": ["At their nearest, the two edges' k-points lie 0.18 Å⁻¹ apart."], "on_the_method": {"known_error": "In our tests on 13 compounds of Ru, Rh or Os without moments, to which it gave under 2.3 eV, HSE06's gap was always wider than the measured one, by 0.35 eV on average."}}, "run_times": {"this_property": ["HSE06 single point with band energies, 2 runs (14 atoms): 15 s (16 k-points, bands at 2 k-points) and 49 s (4×4×4 k-mesh, bands at 5 k-points) on 16 vCPUs (AMD EPYC).", "HSE06+SOC single point with band energies (14 atoms, 16 k-points, bands at 2 k-points): 2.4 min on 16 vCPUs (AMD EPYC).", "Together these used 55 vCPU-minutes."]}}